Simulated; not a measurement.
{"formula": "Sc2Br3Cl", "space_group": "C2/m", "property": "Bader charges", "method": {"name": "r²SCAN+rVV10, with Bader's analysis of the density", "program": "our DFT code", "known_error": "In our tests on over 100 crystals, our DFT code's and VASP's mean charges of an element differed by 0.01 e in the median, and by about 0.3 e at most, in perchlorates, where our DFT code's match a calculation with all the electrons."}, "notes": ["Sites are numbered by element in the order of the structure's list, and are given only where an element's atoms differ by 0.05 e or more.", "A Bader charge is not an oxidation state: in a salt it's usually smaller, and in an alloy it also counts how the atoms share the space.", "Our own script averages the atoms' charges, and gives any maximum of the density on a bond between two like atoms of a non-metal or metalloid to those atoms.", "The remaining notes are on the crystal's structure and ground state.", "Without a U, the gap in r²SCAN+rVV10 of a compound with moments on an open d shell can be several times too narrow.", "r²SCAN+rVV10 can choose the wrong magnetic order, or give one to a crystal that really has none."], "structure": {"cell": {"a": 15.229, "b": 3.678, "c": 12.675, "beta": 119.17}, "sites": [["Sc", "4i", 0.2468, 0, 0.1049], ["Sc", "4i", 0.2495, 0, 0.6053], ["Br", "4i", 0.133, 0, 0.2252], ["Br", "4i", 0.3925, 0, 0.5346], ["Br", "4i", 0.3923, 0, 0.0415], ["Cl", "4i", 0.1527, 0, 0.7353]], "relaxed_in": "r²SCAN+rVV10", "starting_structure": "a calculated one from the Alexandria database"}, "values": {"mean_charges_e": {"Sc": 1.54, "Br": -0.77, "Cl": -0.79}, "charges_of_unlike_sites_e": {"Br1": -0.73, "Br2": -0.78, "Br3": -0.78}, "mean_basin_volumes_Å3": {"Sc": 12.2, "Br": 33.8, "Cl": 29.3}}, "ground_state": {"method": "r²SCAN+rVV10", "program": "our DFT code", "energy_above_hull_meV_per_atom": 15, "magnetic_order": "ferrimagnetic"}, "notes_on_the_results": {"notes": ["The remaining notes are on the crystal's structure and ground state.", "Its opposed Sc moments are equal, as in an antiferromagnet, and it counts as ferrimagnetic only because no symmetry relates their sites."]}, "run_times": {"this_property": ["Our DFT code, r²SCAN+rVV10 single point with Bader charges (12 atoms, 144 k-points, spin-polarised): 47 s on 16 vCPUs (Intel Xeon)."]}}